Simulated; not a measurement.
{"formula": "Pr3NbO7", "space_group": "Cmcm", "property": "elastic stiffness", "method": {"name": "r²SCAN, from the stresses under strains of about 1% with the atoms relaxed, at 0 K", "program": "our DFT code", "known_error": "In our tests of r²SCAN on semiconductors and insulators without moments, the bulk modulus was typically 6% from the measured one (167 crystals), and the shear modulus 4%, mostly too high (57)."}, "notes": ["The constants are the independent ones, in Voigt's notation, with x along a and y in the plane of a and b.", "The first three moduli are a polycrystal's, as Hill's means of Reuss's and Voigt's bounds, and they give the sound speeds and the Debye temperature. The hydrostatic bulk modulus is a single crystal's, in the limit of zero pressure. The minimum conductivity is Cahill's estimate of what vibrations alone would carry in the same solid fully disordered, at high temperature, and isn't the crystal's.", "An elastically stable crystal can still have unstable vibrations.", "With 4f held in the core, any softening from those electrons' order or their response to a strain is left out. In our tests on 19 such crystals of trivalent lanthanides, eight of them elements, the bulk modulus was typically 4% from the measured one.", "The remaining notes are on the crystal's structure and ground state.", "Pr is calculated as trivalent, with its 4f electrons held in the core, so their moment and levels are left out. Its PAW file is pslibrary's, regenerated with an added f projector that was set by agreement with VASP.", "Pr's filled 4f level can really lie above the anions' bands, and narrow the gap greatly.", "The gap in r²SCAN is usually too narrow, unless a real 4f level lies inside it."], "structure": {"cell": {"a": 11.085, "b": 7.532, "c": 7.723}, "sites": [["Pr", "4a", 0, 0, 0], ["Pr", "8g", 0.2245, 0.3009, 0.25], ["Nb", "4b", 0, 0.5, 0], ["O", "4c", 0, 0.4304, 0.25], ["O", "8g", 0.1307, 0.0248, 0.25], ["O", "16h", 0.1253, 0.3147, 0.536]], "relaxed_in": "r²SCAN", "starting_structure": "a calculated one from the Materials Project"}, "values": {"bulk_modulus_GPa": 136, "shear_modulus_GPa": 76.3, "young_modulus_GPa": 193, "poisson_ratio": 0.26, "elastically_stable": true, "elastic_constants_GPa": {"C11": 274, "C12": 98.0, "C13": 124, "C22": 186, "C23": 50.8, "C33": 267, "C44": 66.5, "C55": 101, "C66": 72.6}, "density_g_per_cm3": 6.47, "hydrostatic_bulk_modulus_GPa": 130, "bulk_modulus_bounds_GPa": [130, 141], "shear_modulus_bounds_GPa": [74.4, 78.3], "universal_anisotropy_index": 0.34, "bulk_over_shear_modulus": 1.78, "young_moduli_along_x_y_z_GPa": [185, 151, 210], "linear_compressibilities_along_x_y_z_per_TPa": [1.05, 4.14, 2.47], "longitudinal_sound_speed_km_per_s": 6.06, "transverse_sound_speed_km_per_s": 3.44, "mean_sound_speed_km_per_s": 3.82, "debye_temperature_K": 465, "minimum_lattice_thermal_conductivity_W_per_m_K": 1.2}, "ground_state": {"method": "r²SCAN", "program": "our DFT code", "energy_above_hull_meV_per_atom": 0, "magnetic_order_without_4f_moments": "none"}, "run_times": {"this_property": ["Our DFT code, r²SCAN relaxation in a fixed cell for the elastic constants, 7 runs (22 atoms, 60 k-points): from 10 s (2 steps) to 19 s (5 steps) on 16 vCPUs (AMD EPYC), summing to 1.9 min."]}}